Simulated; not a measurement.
{"formula": "Li7Nb8O24", "space_group": "P1", "property": "band gap and magnetic moments under pressure", "method": {"name": "r²SCAN, from cells of slightly less and more volume with the shape and atoms relaxed, at 0 K", "program": "dft", "known_error": "In our tests of r²SCAN on nine mostly stiff crystals without moments, the gap's dE/d ln V was on average 1.0 eV from the measured one and its dE/dP 7 meV per GPa, though a soft crystal's error per GPa can be many times that, and those tests say nothing of a magnet's slopes."}, "notes": ["The remaining notes are on the crystal's structure and ground state.", "Where the moments lie on non-metals, the gap in r²SCAN can be far narrower than a hybrid functional's.", "r²SCAN can choose the wrong magnetic order, or give one to a crystal that really has none."], "caution": "Some of these results are doubtful; see the notes after them.", "structure": {"cell": {"a": 7.524, "b": 9.14, "c": 13.611, "alpha": 90.1, "beta": 75.2, "gamma": 70.89}, "sites": [["Li", "1a", 0, 0, 0], ["Li", "1a", -0.0001, 0.5015, 0.4993], ["Li", "1a", 0.1276, 0.1263, 0.6286], ["Li", "1a", 0.1251, 0.6292, 0.1229], ["Li", "1a", 0.2466, 0.2593, 0.2531], ["Li", "1a", 0.2623, 0.7518, 0.7479], ["Li", "1a", 0.3673, 0.8811, 0.377], ["Li", "1a", 0.3796, 0.3793, 0.8738], ["Li", "1a", 0.4938, 0.0098, -0.0038], ["Li", "1a", 0.4925, 0.5184, 0.502], ["Li", "1a", 0.6269, 0.6227, 0.124], ["Li", "1a", 0.6116, 0.1341, 0.6318], ["Li", "1a", 0.8818, 0.3743, 0.876], ["Li", "1a", 0.8867, 0.878, 0.3785], ["Nb", "1a", 0.0046, 0.8464, 0.5741], ["Nb", "1a", 0.0076, 0.3505, 0.0737], ["Nb", "1a", 0.1353, 0.9804, 0.1966], ["Nb", "1a", 0.1344, 0.4837, 0.6989], ["Nb", "1a", 0.259, 0.1044, 0.821], ["Nb", "1a", 0.2602, 0.6051, 0.3203], ["Nb", "1a", 0.3752, 0.7324, 0.9485], ["Nb", "1a", 0.3729, 0.2353, 0.4558], ["Nb", "1a", 0.5065, 0.3577, 0.0699], ["Nb", "1a", 0.5077, 0.8552, 0.5717], ["Nb", "1a", 0.6429, 0.483, 0.696], ["Nb", "1a", 0.6274, 1.0112, 0.2071], ["Nb", "1a", 0.7582, 0.11, 0.8199], ["Nb", "1a", 0.7558, 0.6201, 0.3174], ["Nb", "1a", 0.8678, 0.2491, 0.4304], ["Nb", "1a", 0.8848, 0.7272, 0.9382], ["O", "1a", 0.0105, 0.6486, 0.6039], ["O", "1a", 0.0363, 0.6748, 0.803], ["O", "1a", 0.0537, 0.205, 0.964], ["O", "1a", 0.0765, 0.2206, 0.1721], ["O", "1a", 0.0816, 0.7471, 0.9988], ["O", "1a", 0.1122, 0.2757, 0.4042], ["O", "1a", 0.1294, 0.7828, 0.2337], ["O", "1a", 0.1414, 0.8034, 0.4328], ["O", "1a", 0.1777, 0.3294, 0.5881], ["O", "1a", 0.1963, 0.3448, 0.7964], ["O", "1a", 0.21, 0.8648, 0.6231], ["O", "1a", 0.2409, 0.3986, 0.0294], ["O", "1a", 0.2554, 0.908, 0.8588], ["O", "1a", 0.2667, 0.9303, 0.0576], ["O", "1a", 0.3027, 0.4547, 0.2145], ["O", "1a", 0.3154, 0.4721, 0.4226], ["O", "1a", 0.341, 0.9889, 0.2471], ["O", "1a", 0.3703, 0.5186, 0.6524], ["O", "1a", 0.3719, 0.0359, 0.4841], ["O", "1a", 0.3926, 0.0515, 0.6811], ["O", "1a", 0.4313, 0.5867, 0.839], ["O", "1a", 0.4313, 0.5964, 0.0491], ["O", "1a", 0.4641, 0.1166, 0.8719], ["O", "1a", 0.4914, 0.6517, 0.278], ["O", "1a", 0.5069, 0.1804, 0.3102], ["O", "1a", 0.5089, 0.1541, 0.1071], ["O", "1a", 0.5478, 0.7137, 0.4604], ["O", "1a", 0.5578, 0.7164, 0.6678], ["O", "1a", 0.5904, 0.2369, 0.4998], ["O", "1a", 0.6092, 0.7824, 0.9245], ["O", "1a", 0.622, 0.29, 0.7359], ["O", "1a", 0.6432, 0.3025, 0.931], ["O", "1a", 0.6873, 0.8239, 0.0937], ["O", "1a", 0.694, 0.8507, 0.2954], ["O", "1a", 0.7117, 0.3768, 0.1145], ["O", "1a", 0.7428, 0.8983, 0.5288], ["O", "1a", 0.7448, 0.4207, 0.3631], ["O", "1a", 0.7743, 0.4232, 0.5575], ["O", "1a", 0.8056, 0.9805, 0.7012], ["O", "1a", 0.8178, 0.9716, 0.9174], ["O", "1a", 0.8447, 0.4831, 0.7504], ["O", "1a", 0.8727, 0.0206, 0.1511], ["O", "1a", 0.8875, 0.5331, 0.9783], ["O", "1a", 0.8936, 0.5542, 0.1806], ["O", "1a", 0.9303, 0.0772, 0.3394], ["O", "1a", 0.9586, 0.098, 0.5412], ["O", "1a", 0.961, 0.6185, 0.3721], ["O", "1a", 0.9943, 0.1523, 0.7807]], "relaxed_in": "r²SCAN", "starting_structure": "a calculated one from the Materials Project"}, "values": {"gap_slope_with_pressure_meV_per_GPa": -6.8, "gap_slope_with_log_volume_eV": 0.74, "least_direct_gap_slope_with_log_volume_eV": null, "log_moment_slope_with_log_volume": null, "hydrostatic_bulk_modulus_GPa": 109}, "ground_state": {"method": "r²SCAN", "program": "dft", "energy_above_hull_meV_per_atom": 41, "band_gap_eV": 1.08, "magnetic_order": "ferromagnetic", "kind_of_order_is_decided_in_this_method": false}, "notes_on_the_results": {"notes": ["With 2% less and more volume (steps of 0.02 in ln V), and the shape and atoms relaxed, in the same magnetic order, the pressure changes by +2.29 and −2.05 GPa, which is a bulk modulus of 109 GPa. Each 1% of volume changes a by 0.34%, b by 0.34% and c by 0.37%, and the angles too.", "The r²SCAN gap changes by −17 meV when squeezed and by +13 meV when stretched, so dE/d ln V is 0.74 eV and dE/dP is −6.8 meV per GPa.", "The least direct gap is given no slope, since the cell folds the bands of a smaller one.", "The moments are too weak for a slope, at 0.031 μB per atom. From the squeezed cell to the stretched one, the integral of the spin density's size is 0.031, 0.031 and 0.031 μB per atom.", "A slope of under 1 eV in the volume is within the method's error, so even its sign is unsure.", "The remaining notes are on the crystal's structure and ground state.", "The magnetic order is undecided, since the lowest states are too close to rank with confidence."]}, "run_times": {"this_property": ["r²SCAN relaxation in a fixed cell, 11 runs (78 atoms, 60 k-points, spin-polarised): from 10 min (5 steps) to 28 min (12 steps) on 16 vCPUs, summing to 3.3 h.", "r²SCAN single point with band energies, 3 runs (78 atoms, 60 k-points, bands at 53 k-points, spin-polarised): 4.2 to 4.4 min each on 16 vCPUs (AMD EPYC), summing to 13 min.", "Together these used 56 vCPU-hours."]}}